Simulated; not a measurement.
{"formula": "Tc2Ru5Ir", "space_group": "Amm2", "property": "Mössbauer parameters", "of": {"nucleus": "193Ir"}, "method": {"name": "r²SCAN", "program": "dft", "known_error": "These runs use's own PAW data, which differ from the ground state's."}, "notes": ["Spin–orbit coupling is left out, which can move the gradients at and beside Ir. In our tests it moved some heavy elements' by next to nothing, and Bi's in Bi₂Se₃ by over half."], "structure": {"cell": {"a": 4.292, "b": 5.437, "c": 9.399}, "sites": [["Tc", "2a", 0, 0, 0], ["Tc", "2b", 0.5, 0, 0.3308], ["Ru", "2a", 0, 0, 0.4976], ["Ru", "4d", 0, 0.2476, 0.2478], ["Ru", "4e", 0.5, 0.2481, 0.0817], ["Ir", "2b", 0.5, 0, 0.8317]], "relaxed_in": "r²SCAN", "starting_structure": "a guess, made by putting other elements into another crystal's structure, and relaxing or resizing it with learned potentials"}, "values": {"sites": {"Ir": {"isomer_shift_mm_per_s": 1.22, "quadrupole_splitting_mm_per_s": -0.75, "Vzz_1e21_V_per_m2": -4.86, "asymmetry": 0.16, "Vzz_axis": "along a"}}}, "ground_state": {"method": "r²SCAN", "program": "dft", "energy_above_hull_meV_per_atom": 0, "magnetic_order": "none"}, "notes_on_the_results": {"notes": ["The parameters are for atoms at rest. Velocities are for the γ ray of 73 keV. The splitting has the sign of eQVzz, for the ground level's tabulated quadrupole moment Q of +751 mb (Stone, IAEA, INDC(NDS)-0833, 2021).", "By Löwdin's projections in the DFT code, Ir's d orbitals hold 7.81 electrons, and dxy + dx²−y² − (dxz + dyz)/2 − dz² is +0.01, with z along the axis of Vzz. These counts move charge from anions to cations, so they compare only between sites with like neighbours, and to about 0.03 electron. A positive imbalance makes Vzz more positive, but uneven p orbitals, which aren't counted, often outweigh it.", "The isomer shift is against Ir metal, from the density at the nucleus by a straight line that is fitted to the measured shifts of 7 sites. So few sites make the known error itself unsure, and five of them are complex ions, which we calculated in salts of our own choice."]}, "run_times": {"this_property": ["r²SCAN single point with electric field gradients (8 atoms, 3,510 k-points): 81 s on 4 vCPUs (Intel Xeon).", "r²SCAN single point with electric field gradients on a coarser k-mesh as a check (8 atoms, 1,872 k-points): 2.1 min on 4 vCPUs (Intel Xeon).", "r²SCAN single point (8 atoms, 864 k-points): 1.8 min on 4 vCPUs (Intel Xeon).", "Together these used 21 vCPU-minutes."]}}